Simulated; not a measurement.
{"formula": "ZrSiAs", "space_group": "P4/nmm", "property": "electric field gradients and quadrupole couplings", "method": {"name": "r²SCAN", "program": "dft", "known_error": "In our tests on 74 crystals, 83 quadrupole couplings of various elements lay typically 10% from the measured ones, and within 25% four times in five, though small ones can be far off."}, "notes": ["The gradients are for atoms at rest. Vzz is the tensor's principal value of largest size. A coupling is the size of eQVzz/h, for the isotope's tabulated quadrupole moment Q (Stone, IAEA, INDC(NDS)-0833, 2021)."], "caution": "Some of these results are doubtful; see the notes after them.", "values": {"sites": {"Zr": {"Vzz_1e21_V_per_m2": 2.11, "asymmetry": 0.0, "isotope": "91Zr", "quadrupole_coupling_size_MHz": 8.97, "highest_NQR_line_MHz": 2.69}, "Si": {"Vzz_1e21_V_per_m2": -5.41, "asymmetry": 0.0}, "As": {"Vzz_1e21_V_per_m2": 7.55, "asymmetry": 0.0, "Vzz_axis": "along c (towards a neighbouring Zr)", "isotope": "75As", "quadrupole_coupling_size_MHz": 56.8, "highest_NQR_line_MHz": 28.4}}}, "structure": {"origin_choice": 2, "cell": {"a": 3.618, "c": 8.327}, "sites": [["Zr", "2c", 0.25, 0.25, 0.2648], ["Si", "2a", 0.75, 0.25, 0], ["As", "2c", 0.25, 0.25, 0.6168]], "relaxed_in": "r²SCAN", "starting_structure": "a calculated one from the Alexandria database"}, "ground_state": {"method": "r²SCAN", "program": "dft", "energy_above_hull_meV_per_atom": 64, "magnetic_order": "none"}, "notes_on_the_results": {"notes": ["By Löwdin's projections, As's p orbital along the axis of Vzz holds 1.17 electrons, and the two across it 1.23 each on average. These counts move charge from anions to cations, so they compare only between sites with like neighbours, and to about 0.03 electron. In our tests an imbalance of under 0.2 electron followed the gradient poorly.", "At Zr and Si, a coarser mesh of k-points may change the gradient by up to a quarter, or by 0.04 × 10²¹ V/m² where it is small.", "The remaining notes are on the crystal's structure and ground state.", "Learned potentials relaxed some other structures of this formula and put them higher, and DFT didn't calculate them, so one may still be lower."]}, "run_times": {"this_property": ["r²SCAN single point with electric field gradients (6 atoms, 3,584 k-points): 5 s on 16 vCPUs (AMD EPYC).", "r²SCAN single point with electric field gradients (6 atoms, 1,620 k-points): 14 s on 4 vCPUs (Intel Xeon).", "r²SCAN single point (6 atoms, 784 k-points): 15 s on 4 vCPUs (Intel Xeon).", "Together these used 3.3 vCPU-minutes."]}}